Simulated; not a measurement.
{"formula": "Hf4SnS8", "space_group": "R-3m", "property": "optical response and colour of a metal", "method": {"name": "r²SCAN", "program": "dft", "known_error": "In our tests on 21 metals, its reflectance near 633 nm missed the measured one by 4 percentage points in the median, but by 19 to 28 in copper, TiN and AuAl₂, and in an earlier test by 38 in VN."}, "notes": ["The spectrum is that of independent particles, without local fields or spin–orbit coupling. The free electrons' damping isn't calculated, but taken as 0.1 eV. The transitions between bands are smeared by 0.1 eV, and their lifetimes, which would smooth peaks and dips, are left out.", "A reflectance is a flat surface's at normal incidence, and the colour is that of its mirror reflection in daylight. They and ε are means over polarisations. The film is free-standing and has that mean ε, and the sunlight is AM1.5G. The sphere is far smaller than the wavelength, and a value for a range is a mean over photon energy.", "The lowest plasmon is taken as the first energy at which ε₁ rises through zero with an ε₂ under 2, or under 5 if that zero is sharp. The strongest peak of energy loss can lie far higher."], "structure": {"cell": {"a": 7.2, "c": 20.687}, "sites": [["Hf", "3a", 0, 0, 0], ["Hf", "9e", 0.5, 0, 0], ["Sn", "3b", 0, 0, 0.5], ["S", "6c", 0, 0, 0.263], ["S", "18h", 0.1666, 0.8334, 0.0729]], "relaxed_in": "r²SCAN", "starting_structure": "a calculated one from the Alexandria database"}, "values": {"unscreened_plasma_energy_of_free_electrons_eV": 2.82, "least_unscreened_plasma_energy_over_polarisations_eV": 0.51, "polarisation_of_plasmon_and_onset": "across c", "lowest_plasmon_eV": 1.34, "interband_onset_eV": null, "width_of_clear_window_above_plasmon_eV": 0.0, "reflectance_percent": {"450 nm": 34, "550 nm": 23, "633 nm": 18, "650 nm": 18}, "permittivity_at_633_nm": {"ε1": 6.3, "ε2": 1.1}, "interband_ε2": {"0.5 eV": 10, "0.75 eV": 2.4, "1 eV": 0.77, "1.25 eV": 1.0, "1.5 eV": 1.2, "2 eV": 0.97, "3 eV": 11, "5 eV": 5.8}, "colour_CIELAB": {"L*": 55, "a*": 1, "b*": -16, "C*": 16}, "sunlight_absorbed_by_an_opaque_piece_percent": 68, "daylight_through_a_10_nm_film_percent": 77, "width_of_hyperbolic_range_eV": 0.89, "absorption_of_a_small_sphere_in_water_um2_per_um3": {"400 to 700 nm": 4.4, "700 to 1350 nm": 14}, "mean_interband_ε2_from_800_to_2500_nm": 2.2}, "ground_state": {"method": "r²SCAN", "program": "dft", "energy_above_hull_meV_per_atom": 108, "magnetic_order": "none"}, "notes_on_the_results": {"notes": ["The free electrons' plasma energy is 2.82 eV (3.4 across c and 0.5 along c). The plasmon is given for light polarised across c, where the crystal conducts best. With the transitions between bands, the lowest plasmon lies at 1.34 eV, where that polarisation's ε₁ rises through zero and ε₂, with the free electrons' part, is 1.8. By axis, the lowest plasmons are: 1.34 eV across c and none under 8 eV (a zero at 7.44 eV is too damped) along c.", "Up to 8 eV, the mean ε₂ of the transitions between bands has local peaks of 1.2 at 1.5 eV, 11 at 3.0 eV and 8.9 at 6.2 eV. For light polarised across c, the ε₂ of the transitions between bands is already over 1 at 0.3 eV, the lowest energy that is looked at, so no onset is given. But it falls under 1 higher up. Counting only energies below 5 eV, it stays there longest from 1.79 eV, and that stretch ends at 2.54 eV. It is over 1 at the plasmon, so no clear window, in which it would stay under 1, opens there.", "At 633 nm, by axis, ε is 4.9 + 1.1i across c and 9.1 + 1.0i along c. Depending on the polarisation, it reflects 15% across c and 25% along c, a contrast of 11 points by the unrounded values.", "Between 0.5 and 5 eV, a small sphere of it in water absorbs with its most prominent peak at 1.13 eV, where its cross-section for each volume is 41 μm² per μm³ and ε is −3.5 + 2.0i for the polarisation that absorbs most. The sphere's plasmon needs ε₁ near −3.5 and a small ε₂.", "From 0.32 eV to 1.21 eV the crystal is hyperbolic: ε₁ is negative for one polarisation and positive for another, and in both larger in size than ε₂. The loss matters least at 0.84 eV, where ε is −14 + 3.3i across c and 5.7 + 1.2i along c. Its lower end is set by the positive ε₁, and just beyond it ε is 7.0 + 7.0i along c. Its upper end is set by the negative ε₁, and just beyond it ε is −1.8 + 1.9i across c."]}, "run_times": {"this_property": ["r²SCAN single point with independent-particle optics (13 atoms, 6×6×6 k-mesh, 192 bands, k·p interpolation between the k-points): 2.0 min on 4 vCPUs (AMD EPYC)."]}}